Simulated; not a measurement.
{"formula": "PtTlH4", "space_group": "C2/c", "property": "orbital make-up of the electronic states", "method": {"name": "r²SCAN, with Löwdin's projections of the states", "program": "our DFT code", "known_error": "In our tests on 61 crystals, our DFT code and VASP agreed within 0.05 eV on a centre and 1 point on a share nine times in ten, but another choice of orbitals often changes a share by 10 to 60% of itself, and typically moves a centre by 0.1 eV, or by 0.3 for an early metal's d and 0.7 for a metal's p."}, "notes": ["Our DFT code projects the states on free atoms' orbitals, made orthogonal by Löwdin's method, and our own script averages over energy, so counts and shares are approximate.", "A shell's centre is the mean energy of the middle 80% of its filled states, over all its element's atoms, and its marks are the means around their 10% and 90% points. Its count includes its share of the bonds, so a formally empty shell has one too.", "Energies are from the Fermi level, and states are counted down to −12 eV, or −17 for Tl 6s and Tl 6p. A shell may have gaps between its marks, so its centre is a mean and needn't be a level. Weight in a distant band can pull a mark far out, and the centre too.", "Densities of states are of both spins, and are converged to about 5%, except beside narrow peaks and in dips. Those at the Fermi level are averaged over about 0.1 eV, so beside a steep edge they take in its tail.", "The rest of the states lies in shells that aren't named, such as most elements' outer s, or in no orbital, as between the atoms. Most metals' empty p shells aren't projected on, so their neighbours' counts and shares take in part of that weight.", "These states are calculated without spin–orbit coupling, which would split Pt 5d and Tl 6p."], "caution": "The crystal's structure or ground state is in some doubt; see the notes after the results.", "structure": {"cell": {"a": 5.739, "b": 11.192, "c": 5.415, "beta": 103.51}, "sites": [["Pt", "4e", 0, 0.0265, 0.25], ["Tl", "4e", 0, 0.353, 0.25], ["H", "8f", 0.0112, 0.102, 0.988], ["H", "8f", 0.2057, 0.4629, 0.675]], "relaxed_in": "r²SCAN", "starting_structure": "a calculated one from the Alexandria database"}, "values": {"filled_shells": {"Pt 5d": {"electrons_per_atom": 8.8, "centre_eV": -4.59, "lower_mark_eV": -7.7, "upper_mark_eV": -2.7}, "Tl 6s": {"electrons_per_atom": 1.9, "centre_eV": -5.37, "lower_mark_eV": -7.9, "upper_mark_eV": -2.5}, "Tl 6p": {"electrons_per_atom": 0.9, "centre_eV": -4.3, "lower_mark_eV": -8.2, "upper_mark_eV": -1.6}, "H 1s": {"electrons_per_atom": 1.1, "centre_eV": -5.55, "lower_mark_eV": -8.8, "upper_mark_eV": -2.1}}, "states_at_the_fermi_level_per_eV_per_atom": 0.043, "mean_states_per_eV_per_atom_in_ranges_from_the_fermi_level": {"−1.5 to 0 eV": 0.053, "−0.3 to 0 eV": 0.026, "0 to 0.3 eV": 0.061, "0 to 1.5 eV": 0.14}, "shares_at_the_fermi_level_percent": {"H 1s": 33, "Tl 6p": 30, "Pt 5d": 28, "Tl 6s": 3, "the rest": 6}, "states_at_the_fermi_level_per_eV_per_atom_of_its_element": {"Pt 5d": 0.071, "Tl 6s": 0.008, "Tl 6p": 0.078, "H 1s": 0.021}}, "ground_state": {"method": "r²SCAN", "program": "our DFT code", "energy_above_hull_meV_per_atom": 75, "magnetic_order": "none"}, "notes_on_the_results": {"notes": ["Within 1.5 eV of the Fermi level the density of states, per eV and atom and averaged over about 0.1 eV, is highest (0.23) at +1.15 eV. Within 1.5 eV of the Fermi level it is lowest (0.022) at −0.10 eV.", "The remaining notes are on the crystal's structure and ground state.", "The crystal's relaxation moved far from the starting structure."]}, "run_times": {"this_property": ["Our DFT code, r²SCAN single point with density of states (12 atoms, 7×7×7 k-mesh, 13×13×13 k-mesh for the density of states): 39 s on 16 vCPUs (Intel Xeon)."]}}